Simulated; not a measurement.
{"formula": "NaCa2Si3O8(OH)", "space_group": "P-1", "property": "doping limits", "method": {"name": "r²SCAN supercells of the charged native defects, at one k-point, corrected for their size, and set against HSE06's band edges", "program": "VASP 6.6.1, with our DFT code for the band edges and the permittivity, and pydefect 0.10.1 for the correction", "known_error": "Where two crystals' limits differed by 0.75 eV or more, the one with the lower value had reached the higher measured carrier density in 26 of 26 p-type pairs, mostly against three oxides, and 36 of 47 n-type ones, and in wide gaps the limits can be too hopeful by 0.7 eV or more."}, "notes": ["A limit is the Fermi level at which the first of these native defects costs nothing, and says nothing of whether a dopant dissolves or is shallow.", "The remaining notes are on the crystal's structure and ground state.", "The gap in r²SCAN is typically 20 to 30% too narrow, by our tests."], "caution": "Some of these results are doubtful; see the notes after them.", "structure": {"cell": {"a": 7.027, "b": 7.033, "c": 7.971, "alpha": 102.44, "beta": 95.27, "gamma": 90.71}, "sites": [["Na", "2i", 0.1579, 0.2444, 0.4459], ["Ca", "2i", 0.3572, 0.9049, 0.1441], ["Ca", "2i", 0.3588, 0.4159, 0.1528], ["H", "2i", 0.032, 0.1354, 0.1639], ["Si", "2i", 0.1536, 0.5466, 0.784], ["Si", "2i", 0.1637, 0.0989, 0.7797], ["Si", "2i", 0.3552, 0.7645, 0.5486], ["O", "2i", 0.0405, 0.9946, 0.1858], ["O", "2i", 0.0431, 0.3464, 0.1808], ["O", "2i", 0.1137, 0.3085, 0.7346], ["O", "2i", 0.2256, 0.5895, 0.6022], ["O", "2i", 0.2263, 0.9644, 0.5986], ["O", "2i", 0.3224, 0.6038, 0.9388], ["O", "2i", 0.3267, 0.1125, 0.936], ["O", "2i", 0.3746, 0.7132, 0.3458], ["O", "2i", 0.4461, 0.2028, 0.3296]], "relaxed_in": "r²SCAN", "starting_structure": "a measured one from the Crystallography Open Database"}, "values": {"host_band_gap_eV": 6.76, "p_type_limit_above_valence_band_eV": 1.77, "n_type_limit_below_conduction_band_eV": 2.8, "growth_for_these_limits": "the best for each doping", "are_only_lower_bounds": true}, "ground_state": {"method": "r²SCAN", "program": "our DFT code", "energy_above_hull_meV_per_atom": 0, "magnetic_order": "none"}, "notes_on_the_results": {"notes": ["The limits are from vacancies of Na, Ca, H, Si and O; interstitial Na, Ca, H, Si and O; the antisites O on Na, O on Ca, O on H, O on Si, Na on O, Ca on O, Ca on Na, H on O, Si on O, Si on Na, Si on Ca, Si on H, Na on Ca, H on Ca and H on Si. Of the sites of O, only three were calculated. Net charges are in brackets, with any spin. With its electrons paired, each is taken at its usual charges, or, if it has none, at growing charges of both signs, up to one that is too great for it, and beyond 4 only as far as its ions' full charges lead. Unpaired electrons are tried where one of those states has a level for them. A listed state needn't be the defect's stable one anywhere in the gap, and at a high charge may include carriers that the host traps beside it. The supercell has 96 atoms, and its images lie 10.0 Å apart. There, at one mean-value k-point, away from Γ, VASP relaxed 199 defect structures with PBEsol, and then, with r²SCAN, each defect's best at each charge that it held. A relaxation stops, often at its first step in the second functional, once it is predicted to gain under 4 meV more in the first or 8 meV in the second, and that gain is counted. One that runs out of steps may have up to 50 meV left. The size correction (after Kumagai and Oba) uses a static permittivity of 5.9 to 8.0 by axis.", "Aligned by the mean electrostatic potential, HSE06's valence-band top lies 0.81 eV below r²SCAN's, and its conduction-band bottom 0.28 eV above r²SCAN's, whose gap is 5.66 eV with the supercell's settings. The chemical potentials are bounded by the crystal's competing phases, calculated in our DFT code with r²SCAN at 0 K, and by H₂ and O₂ at 1000 K and 1 bar, with free energies from CODATA and the NIST-JANAF tables. Any lower form of its own formula is ignored.", "p-type limit: 1.77 eV, counted from the valence-band top into the gap. With the Fermi level there, Ca on Na (+) and interstitial H (+) cost nothing. This is in the growth that favours p-type doping most, with chemical potentials, counted from the elements at 0 K, of −2.50 eV for Na, −6.14 eV for Ca, −1.21 eV for H, −7.02 eV for Si and −1.10 eV for O, in equilibrium with O₂ gas at 1000 K and 1 bar, solid Na₂Si₂O₅ from the Materials Project and solid Na₂SiO₃ from the Materials Project.", "In that growth, with the Fermi level at the valence-band top, the formation energies, in the order in which the donors would pin it, are −1.77 eV for Ca on Na (+), −1.77 eV for interstitial H (+), −1.24 eV for interstitial Na (+), −1.96 eV for the O vacancy (2+), −2.70 eV for Na on O (3+), −2.08 eV for Si on H (3+), −1.24 eV for interstitial Ca (2+), −1.21 eV for Si on Ca (2+), −2.13 eV for interstitial Si (4+), −0.71 eV for Si on Na (3+), −0.30 eV for Ca on O (4+), 1.60 eV for interstitial Si (3+, spin 1/2), 1.36 eV for Na on O (2+, spin 1/2), 1.36 eV for Si on H (2+, spin 1/2), 3.65 eV for Si on O (4+), 2.75 eV for Ca on O (3+, spin 1/2), 2.06 eV for Si on Na (2+, spin 1/2), 1.12 eV for H on O (+), 2.34 eV for Ca on O (2+), 5.20 eV for Si on O (3+, spin 1/2), 2.08 eV for O on H (+), 2.30 eV for Na on O (+), 2.82 eV for Si on Ca (+, spin 1/2), 6.33 eV for O on Si (2+, spin 1), 3.78 eV for O on Na (+, spin 1), 8.43 eV for Si on O (2+), 5.87 eV for O on Si (+, spin 1/2), 6.18 eV for O on Ca (+, spin 1/2), 7.29 eV for Ca on O (+, spin 1/2) and 13.19 eV for Si on O (+, spin 1/2). Where a defect costs more at a greater charge, by these energies it never takes that charge with the Fermi level in the gap. For a lower form of Na on O (3+), a lower form of Ca on O (4+), a lower form of Si on O (4+) and Si on O (6+) there is only a rough estimate from PBEsol, by which each would pin the Fermi level later. Ca on Na (+) has 8 O at 2.30 to 2.79 Å, 1 H at 2.39 Å, 3 Si at 3.09 to 3.23 Å and 1 Ca at 3.41 Å, where Na had 1 H at 2.30 Å, 7 O at 2.30 to 2.98 Å, 3 Si at 3.05 to 3.29 Å and 1 Ca at 3.27 Å.", "n-type limit: 2.80 eV, counted from the conduction-band bottom into the gap. With the Fermi level there, Na on Ca (−) costs nothing. This is in the growth that favours n-type doping most, with chemical potentials, counted from the elements at 0 K, of −1.85 eV for Na, −4.76 eV for Ca, −0.71 eV for H, −4.42 eV for Si and −2.40 eV for O, in equilibrium with H₂ gas at 1000 K and 1 bar, solid CaSiO₃ from the Materials Project, solid Na₂Si₂O₅ from the Materials Project and solid Na₂SiO₃ from the Materials Project.", "In that growth, with the Fermi level at the conduction-band bottom, the formation energies, in the order in which the acceptors would pin it, are −2.80 eV for Na on Ca (−), −2.66 eV for the H vacancy (−), −2.31 eV for the Na vacancy (−), −3.62 eV for the Ca vacancy (2−), −6.00 eV for O on Ca (4−), −2.99 eV for interstitial O (2−), −4.18 eV for O on H (3−), −4.14 eV for H on Si (3−), −4.87 eV for the Si vacancy (4−), −1.14 eV for H on Ca (−), −2.87 eV for O on Na (3−), −2.64 eV for O on Ca (3−, spin 1/2), −1.67 eV for O on H (2−, spin 1/2), −2.03 eV for the Si vacancy (3−, spin 1/2), −0.94 eV for O on Na (2−, spin 1/2), −1.48 eV for O on Si (4−), −0.51 eV for O on Ca (2−), −0.31 eV for H on Si (2−, spin 1/2), 0.03 eV for interstitial H (−), 0.71 eV for O on Si (3−, spin 1/2), 0.69 eV for interstitial O (−, spin 1/2), 1.22 eV for the Ca vacancy (−, spin 1/2), 1.67 eV for O on H (−), 3.42 eV for O on Si (2−), 1.91 eV for O on Na (−), 8.94 eV for Ca on O (4−), 9.45 eV for Si on O (4−), 7.10 eV for Na on O (3−), 8.94 eV for Ca on O (3−, spin 1/2), 9.52 eV for Si on O (3−, spin 1/2), 3.40 eV for O on Ca (−, spin 1/2), 7.28 eV for Na on O (2−, spin 1/2), 7.60 eV for Si on O (2−), 9.70 eV for Ca on O (2−), 6.06 eV for Na on O (−), 6.89 eV for O on Si (−, spin 1/2), 8.78 eV for Si on O (−, spin 1/2) and 10.77 eV for Ca on O (−, spin 1/2). Where a defect costs more at a greater charge, by these energies it never takes that charge with the Fermi level in the gap. For a lower form of O on Na (3−), a lower form of O on Si (4−), O on Si (6−), a lower form of Si on O (2−) and a lower form of Si on O (4−) there is only a rough estimate from PBEsol, by which each would pin the Fermi level later. Na on Ca (−) has 6 O at 2.35 to 2.50 Å, where Ca had 6 O at 2.31 to 2.43 Å.", "HSE06 often falls short in a gap this wide. DD-RSH-CAM, a hybrid whose exact exchange follows the crystal's screening in r²SCAN, puts the band edges 9.3 eV apart, by our DFT code and without spin–orbit coupling. In oxides that is often 0.5 eV or more too wide. With its edges in place of HSE06's, the same defects would give a p-type limit of 3.57 eV and an n-type limit of 3.50 eV. That can't be trusted across so large a difference, but the limits from HSE06 are probably too hopeful.", "O on Na (3+), O on Ca (2+), O on H (3+), O on H (2+), O on Si (4+) and O on Si (3+) are left out, since each doesn't hold that charge here, and takes electrons from the valence band or from distant atoms. O on Na (2+) is left out, since it gave no energy, so a limit may in truth lie deeper in the gap. Whether a defect holds a charge was tested only in PBEsol or r²SCAN, so a state that is left out might be held with the Fermi level between r²SCAN's band edge and HSE06's. One of the runs for each of O on Ca (2+), Si on O (4+), Si on O (6+) and O on Si (6−) gave no usable energy, so a cheaper form may have been missed. A hole or an electron in a wide orbital that is made of a band's own states is taken to move with that band's edge from r²SCAN to HSE06. The formation energies above include that change, which is 0.81 eV for O on Si (2+, spin 1)."]}, "run_times": {"this_property": ["Our DFT code, r²SCAN single point (32 atoms, 24 k-points): 13 s on 4 vCPUs (Intel Xeon 6975P-C).", "Our DFT code, HSE06 single point with band energies (32 atoms, 18 k-points, bands at 3 k-points): 2.7 min on 16 vCPUs (AMD EPYC).", "Our DFT code, r²SCAN single point with band energies (32 atoms, 48 k-points, bands at 4 k-points): 10 s on 16 vCPUs (AMD EPYC).", "Our DFT code, r²SCAN DFPT Γ-point phonons, permittivity and Born charges with their ground state (32 atoms, 24 k-points, further k-points of its own for the field's response): 69 s on 16 vCPUs (AMD EPYC).", "pydefect, finite-size charge corrections, 263 runs: 2 to 4 s each on 4 vCPUs, summing to 11 min.", "Our DFT code, r²SCAN DFPT permittivity and Born charges with their ground state (32 atoms, 24 k-points, further k-points of its own for the field's response): 27 s on 16 vCPUs (AMD EPYC).", "Our DFT code, RPA@r²SCAN dielectric matrix at one q-point with its ground state (32 atoms, 2 k-points, 1,597 empty bands, 150 eV screening cutoff): 48 s on 16 vCPUs (AMD EPYC).", "Our DFT code, DD-RSH-CAM single point (32 atoms, 18 k-points): 2.2 min on 16 vCPUs (AMD EPYC).", "Our DFT code, DD-RSH-CAM's screened stand-in single point with band energies (32 atoms, 18 k-points, bands at 3 k-points): 2.8 min on 16 vCPUs (AMD EPYC).", "Its runs, timed or not, include those on the perfect crystal, and any on an element, but not those behind its hull of competing phases."]}}